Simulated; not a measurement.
{"formula": "K3NdV2O8", "space_group": "P2_1/m", "property": "refractive index and optical absorption", "method": {"name": "r²SCAN by independent particles, moved to HSE06's gap, without excitons, local fields, phonons or spin–orbit coupling", "program": "our DFT code"}, "notes": ["The 4f electrons of Nd are held in the core, so every transition from or to them is missing, and the real crystal can absorb light below these onsets.", "The onsets share the error of HSE06's gap. In our tests on 35 oxides of early transition metals to which it gave over 4 eV, HSE06's gap was always wider than the measured one, mostly an edge of absorption, by 1.0 eV on average.", "Coordinates of k are in the reciprocal axes of the conventional cell.", "The remaining notes are on the crystal's structure and ground state.", "Nd is calculated as trivalent, with its 4f electrons held in the core, so their moment and levels are left out. Its PAW file is pslibrary's, regenerated with an added f projector that was set by agreement with VASP.", "The gap in r²SCAN is usually too narrow, but the 4f levels that are left out, above all Pr's and Tb's, can really lie inside a wide gap, and make the real one narrower still."], "caution": "The crystal's structure or ground state is in some doubt; see the notes after the results.", "structure": {"cell": {"a": 7.532, "b": 5.927, "c": 9.912, "beta": 90.72}, "sites": [["K", "2e", 0.0052, 0.25, 0.1911], ["K", "2e", 0.3129, 0.25, 0.9198], ["K", "2e", 0.8643, 0.25, 0.5875], ["Nd", "2e", 0.507, 0.25, 0.2921], ["V", "2e", 0.3062, 0.25, 0.5763], ["V", "2e", 0.7416, 0.25, 0.9134], ["O", "2e", 0.2088, 0.25, 0.4196], ["O", "2e", 0.5266, 0.25, 0.5437], ["O", "2e", 0.6726, 0.25, 0.0779], ["O", "2e", 0.9636, 0.25, 0.9073], ["O", "4f", 0.2497, 0.0129, 0.6652], ["O", "4f", 0.3386, 0.5127, 0.1672]], "relaxed_in": "r²SCAN", "starting_structure": "a calculated one from the Materials Project"}, "values": {"refractive_index_at_long_wavelengths": 1.85, "electronic_permittivity": 3.43, "refractive_index_at_589_nm": 1.89, "refractive_index_at_589_nm_by_polarisation": {"along b": 1.88, "at 25° from a": 1.89, "at 24° from c": 1.9}, "birefringence_at_long_wavelengths": 0.019, "birefringence_at_589_nm": 0.02, "abbe_number": 31, "onset_of_direct_absorption_at_1_per_μm_eV": 5.27, "onset_above_band_gap_eV": 0.03, "onset_of_direct_absorption_at_10_per_μm_eV": 5.47, "direct_absorption_at_589_nm_per_μm": 0, "efficiency_of_an_ideal_solar_cell_0.5_μm_thick_by_direct_absorption_percent": 0.0}, "ground_state": {"method": "r²SCAN", "program": "our DFT code", "energy_above_hull_meV_per_atom": 0, "magnetic_order_without_4f_moments": "none"}, "notes_on_the_results": {"notes": ["Every transition is moved up by 1.21 eV, which makes the least direct gap 5.27 eV, as in HSE06. The band gap in HSE06 is 5.24 eV, and without phonons nothing is absorbed between the two.", "The transition across r²SCAN's least direct gap, at the zone-boundary point k = (0.5, 0, 0), is weak: its Kane energy 2|p|²/m is 0.09 eV, as a mean over polarisations. The first transition at that point whose mean Kane energy is 1 eV or more lies 0.33 eV higher.", "The polarisations' onsets lie close together: their spread, from where one reaches 1 per μm to where all do, is 0.06 eV.", "Up to 12 eV, the mean ε₂, smoothed, has peaks of 4.5 at 6.0 eV, 4.4 at 7.2 eV and 5.2 at 8.7 eV.", "The remaining notes are on the crystal's structure and ground state.", "Learned potentials relaxed some other structures of this formula and put them higher, and DFT didn't calculate them, so one may still be lower."], "on_the_method": {"known_error": "We have no test with 4f electrons held in the core, and in our tests on 54 other crystals with direct gaps over 1.2 eV, it missed the refractive index measured below the gap by 3% on average."}}, "run_times": {"this_property": ["Our DFT code, HSE06 single point with band energies (28 atoms, 18 k-points, bands at 8 k-points): 5.7 min on 16 vCPUs (AMD EPYC).", "Our DFT code, r²SCAN single point with independent-particle optics, 2 runs (28 atoms, 48 k-points): 26 s (1 k-point for the optics, 81 empty bands) and 4.6 min (121 empty bands) on 16 vCPUs (AMD EPYC).", "Together these used 2.8 vCPU-hours."]}}